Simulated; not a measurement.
{"formula": "C6H4Cu2N4S2", "space_group": "P2_1/c", "property": "band gap", "method": {"name": "HSE06, without phonons or spin–orbit coupling, but for the values that name the coupling", "program": "dft", "known_error": "In our tests on 80 compounds of Cu or Ag, HSE06 missed the measured gap by 0.35 eV on average, and was usually too narrow."}, "notes": ["HSE06's band edges were sought on its k-mesh, at points where the ground state's bands lie at or near their edges, and where its own levels pointed to a narrower gap. So a place that symmetry doesn't fix is usually taken from those bands, and is only rough.", "Coordinates of k are in the reciprocal axes of the conventional cell."], "values": {"band_gap_eV": 2.06, "gap_type": "indirect, but nearly direct", "valence_top_at": "zone-boundary point k = (0.5, 0, 0)", "conduction_bottom_at": "near k = (0.52, 0, −0.3)", "least_direct_gap_eV": 2.08, "least_direct_gap_at": "zone-boundary point k = (0.5, 0, 0)", "band_gap_with_spin_orbit_eV": 2.05}, "structure": {"cell": {"a": 5.729, "b": 13.639, "c": 6.394, "beta": 113.13}, "sites": [["Cu", "4e", 0.1814, 0.1785, 0.1295], ["C", "4e", 0.2498, 0.5034, 0.8814], ["C", "4e", 0.3729, 0.5753, 0.0383], ["C", "4e", 0.3979, 0.6705, 0.5586], ["N", "4e", 0.1757, 0.6681, 0.4734], ["N", "4e", 0.3751, 0.0725, 0.3419], ["H", "4e", 0.0464, 0.5064, 0.7845], ["H", "4e", 0.2692, 0.6365, 0.0685], ["S", "4e", 0.29, 0.1734, 0.8188]], "relaxed_in": "r²SCAN+rVV10", "starting_structure": "a measured one from the Crystallography Open Database"}, "ground_state": {"method": "r²SCAN+rVV10", "program": "dft", "energy_above_hull_meV_per_atom": 268, "band_gap_eV": 1.06, "magnetic_order": "none"}, "notes_on_the_results": {"notes": ["The gap with spin–orbit coupling is HSE06's, less the 0.01 eV that the coupling takes from the gap in r²SCAN on this structure."]}, "run_times": {"this_property": ["HSE06 single point with band energies (36 atoms, 40 k-points, bands at 5 k-points): 39 s on 32 vCPUs (AMD EPYC).", "r²SCAN single point (36 atoms, 24 k-points): 18 s on 4 vCPUs (AMD EPYC).", "r²SCAN single point (36 atoms, 96 k-points): 13 s on 16 vCPUs (AMD EPYC).", "r²SCAN single point with band energies, 3 runs (36 atoms, 24 k-points): from 8 s (bands at 14 k-points) to 21 s (bands at 94 k-points) on 16 vCPUs (AMD EPYC), summing to 40 s.", "r²SCAN+SOC single point with band energies (36 atoms, 24 k-points, with a search for the band edges over many further k-points): 26 s on 16 vCPUs (AMD EPYC).", "Together these used 43 vCPU-minutes.", "Of these, the runs added for a study of the band edges with spin–orbit coupling (methods run: r²SCAN, r²SCAN+SOC) used 22 vCPU-minutes.", "A calculation may also rest on runs that weren't added for it."]}}